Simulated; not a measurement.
{"formula": "C4H2N3O4Rb", "space_group": "P2_1/c", "property": "lattice thermal conductivity", "of": {"temperature_K": 600}, "method": {"name": "the phonons' Boltzmann equation with three-phonon, four-phonon and isotope scattering, and wave-like tunnelling between branches, on forces from r²SCAN+rVV10", "program": "The DFT code, phono3py 4.13 and FourPhonon 1.3, with our own scripts for the force constants", "known_error": "In our tests near 300 K, some in PBEsol, crystals that were too anharmonic for this method or had imaginary modes came out at 0.3 to 4 times the measured value."}, "notes": ["An element's sites are numbered in the order in which the structure lists them.", "Wavevectors q are in the reciprocal axes of the conventional cell.", "The remaining notes are on the crystal's structure and ground state.", "The gap in r²SCAN+rVV10 is typically 20 to 30% too narrow, by our tests."], "caution": "Some of these results are doubtful; see the notes after them.", "values": {"conductivity_W_per_m_K": null}, "structure": {"cell": {"a": 8.344, "b": 10.275, "c": 7.372, "beta": 96.53}, "sites": [["Rb", "4e", 0.1526, 0.1523, 0.4086], ["C", "4e", 0.1754, 0.5053, 0.4283], ["C", "4e", 0.2247, 0.6401, 0.4758], ["C", "4e", 0.3556, 0.6883, 0.5898], ["C", "4e", 0.4894, 0.6282, 0.7129], ["O", "4e", 0.0716, 0.02, 0.8031], ["O", "4e", 0.2485, 0.087, 0.03], ["O", "4e", 0.4055, 0.2, 0.7104], ["O", "4e", 0.4808, 0.5043, 0.7309], ["N", "4e", 0.1371, 0.7423, 0.4027], ["N", "4e", 0.206, 0.6499, 0.9659], ["N", "4e", 0.3376, 0.6821, 0.0767], ["H", "4e", 0.3464, 0.0516, 0.1167], ["H", "4e", 0.408, 0.6096, 0.1449]], "relaxed_in": "r²SCAN+rVV10", "starting_structure": "a measured one from the Crystallography Open Database"}, "ground_state": {"method": "r²SCAN+rVV10", "program": "dft", "energy_above_hull_meV_per_atom": 175, "magnetic_order": "none"}, "notes_on_the_results": {"notes": ["The conductivity isn't settled, since the calculation gives its phonons a mean width of 20.2% of their frequencies, counting none as over 100%, which is too wide for the method, whose limit is 8%. That width may be the method's error, since the crystal has stiff bonds, with phonons up to 3056 cm⁻¹, and where such bonds swing, as in a molecular ion, this method can overstate four-phonon scattering. Without four-phonon scattering, whose calculated rates are unsure once they are so high, the mean width would be 4.6%. The fitted force constants give no imaginary phonon.", "The solution itself came to 0.85 W/(m K), as a mean over directions. That and the figures below may be far off, and count as no values. In our tests, crystals that were too anharmonic mostly came out at 0.4 to 0.9 times their measured conductivities, but CuI at 4 times. The force constants were fitted to the forces in 70 randomly displaced supercells, with Born charges found by perturbation theory with r²SCAN.", "By direction, the solution came to 0.83 W/(m K) along a, 1.01 along b and 0.59 along c, and its principal values are 0.26, 1.01 and 1.27. The lowest lies 35° from c.", "The heat capacity is 2.64 MJ/(m³ K). In displacements as large as classical thermal motion's, the cubic forces are 16% of the harmonic ones. The strongest bonds set that figure, which says little of a loosely held atom. Over all the modes, most of which carry little heat, the phonons' widths are on average 20.2% of their frequencies, and would be 4.6% without four-phonon scattering. Four-phonon collisions make 37% of the scattering of those that carry the heat.", "Half of the heat is carried by phonons below 38 cm⁻¹, and nine tenths below 139, in a spectrum that reaches 3056 and whose widest gap runs from 2373 to 3014. Half is carried by free paths of over 3.1 nm, in modes that hold 0.49% of the heat capacity. Half is carried by phonons that are faster than 2.2 km/s, and half by those that live longer than 1.2 ps. These medians follow whichever modes still carry the heat, so more scattering can raise them. Those figures are of the mean over directions. In the worst one, half of the heat is carried by modes that hold 0.24% of the heat capacity, and the carriers' velocities have a median component that way of 1.9 km/s, and their lifetimes a median of 1.1 ps. In the best, those are 0.11%, 3.0 km/s and 1.4 ps.", "By frequency, in steps of 50 cm⁻¹ from zero, the shares of the heat are 69, 18, 2, 0, 2, 1, 0, 0 and 5%, with 2% above 450. By branch, counted from the lowest at each wavevector, the first 6 carry 23, 23, 21, 5, 3 and 2%, and the other 162 together 24%.", "These are the 8 modes with the largest shares of the heat on this mesh of 75 wavevectors, each with its number of equivalent wavevectors, its frequency, speed and lifetime, and their joint share: branch 2 at q = (1/5, 0, 0), ×2, 23 cm⁻¹, 3.2 km/s, 4.9 ps, 7.1%; branch 3 at q = (0, 0, 1/5), ×2, 33 cm⁻¹, 4.6 km/s, 1.4 ps, 4.8%; branch 3 at q = (1/5, 0, 0), ×2, 35 cm⁻¹, 4.7 km/s, 1.5 ps, 4.5%; branch 2 at q = (0, 0, 1/5), ×2, 23 cm⁻¹, 3.0 km/s, 2.7 ps, 4.2%; branch 3 at q = (0, 1/3, 0), ×2, 38 cm⁻¹, 3.0 km/s, 1.9 ps, 3.8%; branch 1 at q = (1/5, 1/3, 0), ×4, 23 cm⁻¹, 2.5 km/s, 1.7 ps, 3.5%; branch 3 at q = (1/5, 1/3, 0), ×4, 39 cm⁻¹, 2.8 km/s, 1.4 ps, 3.4%; branch 1 at q = (0, 0, 1/5), ×2, 23 cm⁻¹, 3.0 km/s, 2.3 ps, 3.4%. The modes nearest Γ also stand for the longer waves that the mesh misses, so their shares, and those of the lowest frequencies, depend on the mesh. The four-phonon rates are sampled at random, so the lifetime and share of a mode that is scattered mostly that way can be far off.", "It would be 20% higher without four-phonon scattering, the same with one isotope of each element, and the same by relaxation times. Tunnelling between modes gives 78% of it, or 0.66 W/(m K), which is left out of the shares of the heat above. Our own correction for the longest sound waves, which phono3py's mesh samples poorly, gives 4% of the conductivity. In grains of 100 nm, whose walls scatter every phonon, it is 0.84 W/(m K), or 99% as much. That includes 0.66 W/(m K) of tunnelling, which was calculated again with the walls' scattering added to the modes' widths. Of the heat in those grains, tunnelling aside, half is carried below 38 cm⁻¹ and nine tenths below 219, and the lowest three branches carry 65%. With tunnelling, the conductivity within such a grain is 0.82 W/(m K) along a, 1.01 along b and 0.59 along c. Tunnelling isn't calculated again for the mean values without four-phonon scattering and with one isotope of each element, but is held at 0.66 W/(m K).", "By the fitted force constants, the lowest optical mode at Γ is 45 cm⁻¹, with 36% of its kinetic energy on Rb, 26% on O (11% on O3), 19% on N and 18% on C; and the lowest mode of the waves that double the cell, at q = (0, 1/2, 0), is 23 cm⁻¹, with 37% of its kinetic energy on Rb, 29% on O, 17% on C and 16% on N. Under 40 cm⁻¹ the fit can be off by tens of cm⁻¹, and can hide a weak instability. A mode can be low because its atoms are heavy, so these shares needn't show which atom is held most loosely.", "At 600 K its phonons are strongly damped. Heat then also shifts their frequencies, which is left out, and can change the value by a third or more. The widths and the four-phonon share may be too high, and the conductivity too low, since the crystal has stiff bonds, with phonons up to 3056 cm⁻¹, and where such bonds swing, as in a molecular ion, this method can overstate four-phonon scattering. Hydrogen's zero-point motion is large, and its effect on the force constants is left out. In our test, r²SCAN gave LiH 1.5 times its measured conductivity, and NaH 3 times a pressed pellet's.", "In its harmonic spectrum, by frozen waves, a mode at Γ or on the zone's boundary is too soft, beside the calculation's noise, to be sure of its frequency or that it's real.", "The remaining notes are on the crystal's structure and ground state.", "Its volume ends 6% smaller than in the measured structure from which it began."]}, "run_times": {"this_property": ["Drawing of randomly displaced supercells: 9 s on 4 vCPUs (AMD EPYC).", "r²SCAN+rVV10 single point, 74 runs: from 9 s (168 atoms, 2 k-points) to 74 s (280 atoms, 4 k-points) on 16 vCPUs, summing to 32 min.", "r²SCAN DFPT permittivity and Born charges with their ground state (56 atoms, 16 k-points, further k-points of its own for the field's response): 60 s on 16 vCPUs (Intel Xeon).", "phono3py and FourPhonon, phonon Boltzmann transport with three-phonon scattering and randomly sampled four-phonon processes, after a fit of force constants to given forces (56 atoms, 75 three-phonon q-points): 20 min on 32 vCPUs (Intel Xeon).", "Together these used 20 vCPU-hours."]}}